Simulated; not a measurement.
{"formula": "CaIn2O4", "space_group": "Fd-3m", "property": "point defect", "of": {"defect": "interstitial H"}, "method": {"name": "DD-RSH-CAM supercell at one k-point, with the atoms held where r²SCAN left them after a search in PBEsol, and corrected for its size", "program": "VASP 6.6.1, with our DFT code for the band gap and the permittivities, and pydefect 0.10.1 for the correction", "known_error": "Hydrogen's levels were 0.13 eV from measured ones on average in eight semiconductors, though in wide gaps it came out deep where a shallow state is also seen."}, "notes": ["Charges from +1 to −1 were calculated, in a supercell of 84 atoms whose images lie 11.4 Å apart. There, at one mean-value k-point, away from Γ, VASP relaxed ten defect structures with PBEsol, and then, with r²SCAN, the best at each charge that the defect held. A relaxation stops, often at its first step in the second functional, once it is predicted to gain under 4 meV more in the first or 8 meV in the second, and that gain is counted. One that runs out of steps may have up to 50 meV left. The size correction (after Kumagai and Oba) uses a static permittivity of 9.3.", "VASP then ran DD-RSH-CAM on four of the defect's structures and on the perfect cell, with the atoms held. Those are the states that were stable in r²SCAN or might become so, and the hybrid hasn't tested any other charge. The valence-band top is the perfect cell's highest level, moved by r²SCAN's step from its k-point to the true top, and the gap of 4.9 eV is DD-RSH-CAM's by our DFT code. DD-RSH-CAM's share of exact exchange falls from 100% at short range to 27% at long range, which is the inverse of the crystal's electronic permittivity, and is half way between at 0.3 Å.", "Only its likeliest places were calculated, so a lower one may have been missed. Only the nearest neighbours are listed, so longer bonds may be left out.", "The remaining notes are on the crystal's structure and ground state.", "The gap in r²SCAN is typically 20 to 30% too narrow, by our tests."], "caution": "Some of these results are doubtful; see the notes after them.", "values": {"host_band_gap_eV": 4.94, "stable_charges": [1, 0], "transition_levels": [{"charges": "+1/0", "above_valence_band_eV": 4.89, "below_conduction_band_eV": 0.05, "kind": "shallow donor"}]}, "structure": {"origin_choice": 2, "cell": {"a": 9.28}, "sites": [["Ca", "8a", 0.125, 0.125, 0.125], ["In", "16d", 0.5, 0.5, 0.5], ["O", "32e", 0.264, 0.264, 0.264]], "relaxed_in": "r²SCAN", "starting_structure": "a calculated one from the Materials Project"}, "ground_state": {"method": "r²SCAN", "program": "our DFT code", "energy_above_hull_meV_per_atom": 16, "magnetic_order": "none"}, "notes_on_the_results": {"notes": ["As the Fermi level rises through the gap, the defect's charge goes from +1 to 0. (+1/0) is shallow: no deeper state of its electron was found, and a hydrogen-like model with a calculated band mass of 0.32 free-electron masses binds it by roughly 0.05 eV. No negative state was found to be stable in the gap (though the crossing (+1/−1) lies only 0.21 eV inside the conduction band).", "Counting from the valence-band top, the study from r²SCAN's energies, in HSE06's gap of 3.6 eV, has (+1/0) shallow, about 0.05 eV from the conduction-band bottom by a hydrogen-like model.", "At a charge of +1, it has 1 O at 0.98 Å.", "These further numbers aren't settled. Another state at a charge of 0 isn't counted, since some of the charge is in a band. If it is counted, then by DD-RSH-CAM's own states, at +1, 0 and −1, (+1/0) lies 0.14 eV inside the conduction band. The energy of so spread an electron depends on the cell. At its one k-point, the perfect crystal's lowest empty level lies 0.76 eV above the conduction-band bottom, and the electron gains up to 0.45 eV by exchange with itself.", "A shallow level's depth isn't the hybrid's own, since the model takes its mass and permittivity from the study in r²SCAN. In our tests on nine oxides of Zn, Cd or main-group metals, DD-RSH-CAM's gap was always wider than the measured one, by 0.7 eV on average. So this gap may be too wide, and levels may lie nearer one edge or both than is given.", "The remaining notes are on the crystal's structure and ground state.", "The crystal lies 16 meV per atom above another structure of this formula, one built by analogy with a form of SrIn₂O₄, in space group Pnma."]}, "run_times": {"this_property": ["Our DFT code, r²SCAN DFPT permittivity and Born charges with their ground state (14 atoms, 4×4×4 k-mesh, further k-points of its own for the field's response): 9 s on 16 vCPUs (AMD EPYC).", "Our DFT code, RPA@r²SCAN dielectric matrix at one q-point with its ground state (14 atoms, 4 k-points, 833 empty bands, 150 eV screening cutoff): 10 s on 16 vCPUs (AMD EPYC).", "Our DFT code, DD-RSH-CAM single point (14 atoms, 4×4×4 k-mesh): 13 s on 16 vCPUs (AMD EPYC).", "Our DFT code, DD-RSH-CAM's screened stand-in single point with band energies (14 atoms, 4×4×4 k-mesh, bands at 1 k-point): 18 s on 16 vCPUs (AMD EPYC).", "Our DFT code, r²SCAN single point (14 atoms, 4×4×4 k-mesh): 6 s on 4 vCPUs (Intel Xeon).", "Our DFT code, HSE06 single point with band energies (14 atoms, 4×4×4 k-mesh, bands at 1 k-point): 21 s on 16 vCPUs (Intel Xeon).", "Our DFT code, r²SCAN single point with band energies (14 atoms, 5×5×5 k-mesh, bands at 4 k-points): 4 s on 4 vCPUs (Intel Xeon 6975P-C).", "Our DFT code, r²SCAN DFPT Γ-point phonons, permittivity and Born charges with their ground state (14 atoms, 4×4×4 k-mesh, further k-points of its own for the field's response): 55 s on 4 vCPUs (Intel Xeon 6975P-C).", "pydefect, finite-size charge corrections, 14 runs: 2 to 4 s each on 4 vCPUs (AMD EPYC), summing to 39 s.", "Its runs, timed or not, include those on the perfect crystal, and the semilocal search for the defect's structures."]}}